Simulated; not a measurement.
{"formula": "CrSnF4", "space_group": "C2/c", "property": "phonon spectrum", "method": {"name": "harmonic phonons by finite displacements in r²SCAN+U", "program": "The DFT code for the forces and phonopy 4.13 for the interpolation, with our own scripts for the force constants and sums", "known_error": "In our tests of r²SCAN on magnetic insulators, mostly with a U, the highest optical frequency at Γ, without any longitudinal shift, was typically 1% from the measured one and at worst 35% (17 crystals), and the entropy, which lacks the spins' part, up to 22% too low (4)."}, "notes": ["The force constants are from frozen waves at 6 distinct wavevectors, on a superlattice that is at least 9 Å across.", "The LO–TO splitting is from Born charges and ε∞ found by perturbation theory with PBEsol+U, on the crystal as relaxed in PBEsol+U, with a U of 2.8 eV on Cr, so the longitudinal modes and the highest frequency are less sure than the rest.", "The optical frequencies at Γ are without the shift of the longitudinal modes.", "On a superlattice under 10 Å across the displacements may be off by 5% or more, since it has few of the long waves on which they rest.", "The sums over the modes are given whether or not the crystal survives to each temperature, and leave out anharmonicity, thermal expansion and the spins' part.", "An instability between the calculated wavevectors could be missed, as could a weak one to a uniform strain.", "The Debye temperature is that of a Debye spectrum with the same mean frequency, and can lie far from the usual one, which rests on the sound waves.", "The dispersion's lines are in the reciprocal axes of the conventional cell, and run from Γ up to the wave that doubles the primitive cell. A point with * is interpolated, which is least sure for the lowest branches, and can make a real mode imaginary. At ζ = 0 the longitudinal modes have their shift for that direction. On a superlattice under 10 Å across, a low mode with * can be off by half or more, as one was in our test of HfVGe.", "Wavevectors q are in the reciprocal axes of the conventional cell.", "The values leave out spin–orbit coupling.", "The remaining notes are on the crystal's structure and ground state.", "In our tests on five chlorides and bromides, the gap in r²SCAN with a U was up to 1.5 eV too narrow. We have tested no fluoride, whose gap may be several eV too narrow.", "r²SCAN+U can choose the wrong magnetic order, or give one to a crystal that really has none."], "structure": {"cell": {"a": 14.036, "b": 4.958, "c": 5.358, "beta": 111.41}, "sites": [["Cr", "4c", 0.25, 0.25, 0], ["Sn", "4e", 0, 0.2471, 0.25], ["F", "8f", 0.0855, 0.072, 0.9926], ["F", "8f", 0.1969, 0.4381, 0.6484]], "relaxed_in": "r²SCAN+U (U = 1 eV on Cr)", "starting_structure": "a calculated one from the Alexandria database"}, "values": {"has_imaginary_modes": false, "highest_frequency_cm-1": 542, "optical_frequencies_at_gamma_cm-1": [28, 50, 84, 93, 104, 113, 134, 143, 145, 155, 165, 172, 174, 184, 199, 216, 227, 240, 243, 261, 268, 277, 285, 326, 367, 368, 382, 394, 394, 403, 479, 485, 500], "highest_longitudinal_frequency_at_gamma_cm-1": 542, "frequencies_at_zone_boundary_cm-1": {"q = (1, 0, 0)": [22, 24, 26, 50, 70, 77, 84, 85, 119, 123, 133, 145, 167, 170, 176, 187, 197, 212, 212, 235, 242, 247, 263, 277, 280, 282, 359, 377, 378, 380, 389, 394, 432, 480, 485, 500], "q = (1/2, 1/2, 0)": [44, 51, 67, 71, 93, 96, 103, 107, 110, 123, 134, 138, 148, 149, 176, 182, 186, 187, 229, 232, 234, 262, 268, 280, 290, 306, 325, 325, 344, 370, 389, 445, 451, 459, 522, 531], "q = (1/2, 1/2, 1/2)": [52, 53, 60, 72, 100, 108, 112, 115, 123, 128, 142, 144, 151, 152, 171, 176, 195, 201, 216, 225, 234, 244, 250, 262, 284, 285, 350, 354, 380, 388, 394, 413, 474, 478, 482, 484], "q = (0, 0, 1/2)": [54, 54, 67, 67, 93, 93, 110, 110, 132, 132, 140, 140, 166, 166, 179, 179, 208, 208, 213, 213, 235, 235, 283, 283, 304, 304, 326, 326, 373, 373, 388, 388, 455, 455, 528, 528], "q = (1, 0, 1/2)": [60, 60, 64, 64, 88, 88, 114, 114, 125, 125, 148, 148, 163, 163, 182, 182, 211, 211, 212, 212, 249, 249, 287, 287, 304, 304, 308, 308, 376, 376, 391, 391, 454, 454, 525, 525]}, "dispersion_cm-1": {"(ζ, 0, 0)": {"ζ = 0": [0, 0, 0, 29, 50, 84, 93, 104, 114, 134, 143, 145, 155, 172, 174, 184, 190, 216, 227, 237, 240, 243, 261, 268, 277, 285, 364, 367, 368, 382, 394, 403, 429, 480, 485, 500], "ζ = 1/2*": [15, 16, 28, 43, 49, 81, 87, 103, 112, 129, 140, 144, 160, 172, 175, 186, 192, 214, 221, 235, 241, 246, 262, 272, 280, 283, 362, 369, 374, 381, 394, 398, 431, 480, 485, 500], "ζ = 1": [22, 24, 26, 50, 70, 77, 84, 85, 119, 123, 133, 145, 167, 170, 176, 187, 197, 212, 212, 235, 242, 247, 263, 277, 280, 282, 359, 377, 378, 380, 389, 394, 432, 480, 485, 500]}, "(0, ζ, 0)": {"ζ = 0": [0, 0, 0, 28, 50, 85, 93, 104, 113, 134, 143, 145, 159, 165, 172, 174, 185, 199, 222, 227, 243, 253, 268, 268, 277, 285, 327, 368, 373, 394, 394, 403, 427, 479, 500, 542], "ζ = 1/2*": [44, 49, 66, 69, 96, 99, 100, 108, 109, 127, 133, 134, 145, 155, 175, 184, 185, 187, 228, 233, 234, 261, 270, 280, 288, 308, 324, 328, 341, 372, 388, 445, 451, 460, 521, 532], "ζ = 1": [22, 24, 26, 50, 70, 77, 84, 85, 119, 123, 133, 145, 167, 170, 176, 187, 197, 212, 212, 235, 242, 247, 263, 277, 280, 282, 359, 377, 378, 380, 389, 394, 432, 480, 485, 500]}, "(0, 0, ζ)": {"ζ = 0": [0, 0, 0, 28, 50, 84, 104, 105, 128, 134, 143, 145, 155, 172, 174, 176, 184, 206, 216, 240, 243, 249, 261, 268, 277, 285, 367, 368, 369, 382, 394, 394, 403, 485, 500, 533], "ζ = 1/4*": [31, 38, 49, 56, 84, 92, 98, 111, 127, 128, 134, 143, 151, 176, 177, 189, 195, 211, 211, 225, 233, 254, 268, 278, 281, 287, 349, 362, 369, 369, 384, 399, 425, 477, 513, 533], "ζ = 1/2": [54, 54, 67, 67, 93, 93, 110, 110, 132, 132, 140, 140, 166, 166, 179, 179, 208, 208, 213, 213, 235, 235, 283, 283, 304, 304, 326, 326, 373, 373, 388, 388, 455, 455, 528, 528]}}, "density_of_states": {"bin_width_cm-1": 40, "percent_of_modes": [2, 10, 12, 14, 11, 9, 9, 6, 5, 9, 3, 4, 5, 1]}, "mean_frequency_cm-1": 234, "mean_frequency_by_element_cm-1": {"Cr": 234, "Sn": 117, "F": 263}, "debye_temperature_of_the_mean_frequency_K": 449, "widest_gap_cm-1": 0, "zero_point_energy_meV_per_atom": 43.5, "vibrational_free_energy_meV_per_atom": {"50 K": 43, "100 K": 40, "200 K": 24, "298 K": -1, "600 K": -118, "1000 K": -332}, "vibrational_entropy_J_per_K_mol_atoms": {"50 K": 3.2, "100 K": 9.3, "200 K": 20.3, "298 K": 28.6, "600 K": 44.8, "1000 K": 57.3}, "isochoric_heat_capacity_J_per_K_mol_atoms": {"50 K": 5.6, "100 K": 12.3, "200 K": 19.3, "298 K": 21.9, "600 K": 24.1, "1000 K": 24.6}, "isochoric_specific_heat_at_298_K_J_per_g_K": 0.533, "mean_on_site_force_constant_N_per_m": {"Cr": 225, "Sn": 152, "F": 96}, "rms_displacement_along_one_axis_at_298_K_Å": {"Cr": 0.106, "Sn": 0.126, "F": 0.138}, "rms_displacement_along_one_axis_at_0_K_Å": {"Cr": 0.046, "Sn": 0.043, "F": 0.069}, "rms_displacement_by_axis_at_298_K_Å": {"Cr": {"a": 0.118, "b": 0.102, "c": 0.091}, "Sn": {"a": 0.147, "b": 0.105, "c": 0.119}, "F": {"a": 0.144, "b": 0.135, "c": 0.131}}}, "ground_state": {"method": "r²SCAN+U", "program": "dft", "energy_above_hull_meV_per_atom": 82, "magnetic_order": "antiferromagnetic"}, "notes_on_the_results": {"notes": ["The zone's boundary is listed only where a wave doubles the cell. The softest mode there has 56% of its kinetic energy on Sn, 23% on F and 22% on Cr.", "The spectrum has no gap wider than 6 cm⁻¹.", "The forces are those of its calculated antiferromagnetic order at 0 K.", "The remaining notes are on the crystal's structure and ground state.", "The crystal's relaxation began in space group P-1 with 12 atoms in the primitive cell, and ended within 0.03 Å of the higher symmetry of space group C2/c."]}, "run_times": {"this_property": ["r²SCAN+U single point, 91 runs (spin-polarised): from 18 s (24 atoms, 96 k-points) to 79 s (48 atoms, 48 k-points) on 16 vCPUs (AMD EPYC), summing to 80 min.", "PBEsol+U single point, 4 runs (24 atoms, spin-polarised): from 9 s (18 k-points, light settings) to 15 s (32 k-points) on 4 vCPUs (AMD EPYC), summing to 45 s.", "PBEsol+U search for the lowest filling of the orbitals, 2 runs (24 atoms, 9 k-points, spin-polarised, light settings): 6 to 7 s each on 4 vCPUs (AMD EPYC).", "PBEsol+U relaxation, 2 runs (24 atoms, spin-polarised): 18 s (32 k-points, 9 steps) and 18 s (120 k-points, 2 steps) on 16 vCPUs (AMD EPYC).", "PBEsol+U single point with band energies, 2 runs (24 atoms, 120 k-points, spin-polarised): 12 s (bands at 20 k-points) and 29 s (bands at 88 k-points) on 16 vCPUs (AMD EPYC).", "PBEsol+U DFPT permittivity and Born charges with their ground state (24 atoms, 50 k-points, further k-points of its own for the field's response, spin-polarised): 44 s on 16 vCPUs (AMD EPYC).", "phonopy, phonon spectrum and thermal properties from given force constants (12 atoms): 6 s on 4 vCPUs (AMD EPYC).", "phonopy, phonon density of states from given force constants (12 atoms): 4 s on 4 vCPUs (AMD EPYC).", "phonopy, phonon dispersion from given force constants (12 atoms): 1 s on 4 vCPUs (AMD EPYC).", "Together these used 22 vCPU-hours."]}}